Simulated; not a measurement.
{"formula": "VMn2NiP2", "space_group": "Pmc2_1", "property": "surface energy and work function", "of": {"face": "(0 0 1)", "terminations": ["V, with Mn at 0.63 Å beneath it as cut", "Mn, with Ni at 0.67 Å beneath it as cut"]}, "method": {"name": "r²SCAN on a slab", "program": "dft", "known_error": "In our r²SCAN tests on four faces of Fe and Ni, work functions were 0.25 to 1.0 eV too low, and Fe's mean surface energy matched measurement; other magnets' are untested."}, "notes": ["The slab was started in the crystal's magnetic order, and no other was tried at the face.", "The surface stress is rough: in our test on one face of a metal, it went from 0.8 to 1.9 N/m with the mesh and the thickness.", "The moments are sizes, for each element's outermost atoms, however deep those lie. Each is within a sphere whose radius is about 0.4 of its atom's shortest bond, so a change in that bond at the face changes the value by that alone.", "The slab's two sides differ, so its energy and stress are their means, and any pair of numbers is in the order of the terminations.", "The slab is bare and stoichiometric. A learned potential (PET-OMat) chose its cut and starting positions, from which r²SCAN relaxed it, with its middle held. A reconstruction may have been missed, and no other thickness was tried.", "The remaining notes are on the crystal's structure and ground state.", "A non-collinear magnetic order, of which none was calculated, may be lower.", "r²SCAN can give a metal moments that are too large, or that the real one lacks, and can choose the wrong order.", "r²SCAN's large moments on Mn made several metals' volumes over 5% too large in our tests."], "caution": "The crystal's structure or ground state is in some doubt; see the notes after the results.", "values": {"mean_surface_energy_J_per_m2": 1.8, "work_function_eV": [3.36, 3.76], "mean_tensile_surface_stress_averaged_over_directions_N_per_m": -1.2, "outer_atoms_move_out_from_slab_middle_A": [{"V": -0.31}, {"Mn": -0.26}], "moment_within_spheres_of_topmost_atoms_μB": [{"V": 1.94, "Mn": 3.57}, {"V": 1.63, "Mn": 3.6}], "their_moment_within_spheres_in_the_crystal_μB": [{"V": 1.53, "Mn": 2.26}, {"V": 1.53, "Mn": 3.53}]}, "structure": {"cell": {"a": 3.563, "b": 6.868, "c": 5.994}, "sites": [["V", "2a", 0, 0.0779, 0], ["Mn", "2a", 0, 0.3097, 0.3953], ["Mn", "2b", 0.5, 0.4231, 0.0623], ["Ni", "2b", 0.5, 0.1801, 0.6742], ["P", "2a", 0, 0.3718, 0.7697], ["P", "2b", 0.5, 0.1224, 0.2967]], "relaxed_in": "r²SCAN", "starting_structure": "a calculated one, made by putting other elements into a structure from the Materials Project or the Crystallography Open Database and relaxing it with the learned potential PET-OMat", "slab": {"atoms": 48, "thickness_A": 12.0, "surface_cell": {"a": 6.87, "b": 7.13, "gamma": 90.5}}}, "ground_state": {"method": "r²SCAN", "program": "dft", "energy_above_hull_meV_per_atom": 16, "magnetic_order": "antiferromagnetic"}, "notes_on_the_results": {"notes": ["The cut breaks 12.3 Mn–Ni (2.58 to 2.86 Å), 12.3 Mn–P (2.28 to 2.55 Å), 12.3 V–Mn (2.85 to 3.00 Å), 8.2 Mn–Mn (2.73 to 2.76 Å), 8.2 V–Ni (2.72 to 2.73 Å), 8.2 V–P (2.51 to 2.56 Å), 4.1 Ni–P (2.30 Å) and 4.1 V–V (3.18 Å) bonds per nm², for the two new faces together.", "Another cut of this face gives 1.82 J/m², as the mean of its two sides.", "The remaining notes are on the crystal's structure and ground state.", "In its magnetic order, a distortion strains the crystal by up to 0.4% and shifts atoms by up to 0.04 Å, which is averaged out in the structure that is given.", "The ground state's bands, in r²SCAN, touch or overlap only slightly, and that functional can close a real gap."]}, "run_times": {"this_property": ["The learned potential PET-OMat, first guess at the structure, which DFT may not use (24 atoms): 12 s on 4 vCPUs (AMD EPYC).", "The learned potential PET-OMat, screening and relaxations of candidate slabs, 3 runs (at most 96 atoms): from 96 s (1 face) to 4.1 min (11 faces) on 16 vCPUs (AMD EPYC), summing to 7.8 min.", "r²SCAN relaxation in a fixed cell, 3 runs (spin-polarised, cell with vacuum): from 11 min (48 atoms, 36 k-points, 8 steps) to 18 min (96 atoms, 18 k-points, 6 steps) on 16 vCPUs (Intel Xeon), summing to 43 min.", "r²SCAN single point, 6 runs (spin-polarised): from 1.8 min (48 atoms, 352 k-points) to 22 min (72 atoms, 48 k-points, cell with vacuum) on 16 vCPUs, summing to 40 min.", "r²SCAN relaxation in a fixed cell (48 atoms, 42 k-points, spin-polarised, cell with vacuum, 7 steps): 4.0 min on 16 vCPUs (AMD EPYC).", "r²SCAN single point, 2 runs (spin-polarised): 2.1 min (48 atoms, 80 k-points, cell with vacuum) and 2.4 min (24 atoms, 800 k-points) on 16 vCPUs (AMD EPYC).", "Together these used 27 vCPU-hours.", "These runs were for 4 cuts of its faces together."]}}